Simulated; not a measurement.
{"formula": "Dy6Cu16Al7", "space_group": "Fm-3m", "property": "magnetic moments under pressure", "method": {"name": "r²SCAN, from cells of slightly less and more volume with the shape and atoms relaxed, at 0 K", "program": "our DFT code", "known_error": "In our tests of r²SCAN on three strongly magnetic metals, the net moment's fall with pressure was within 12% of the measured one in two of them, but three times too small in YFe₂, and in 29 crystals whose d ln m/d ln V was 1 or more, another meta-GGA found no magnetic order in half, and typically differed by a factor of two in the rest; none of those tests used our PAW files with 4f in the core."}, "notes": ["The remaining notes are on the crystal's structure and ground state.", "Dy is calculated as trivalent, with its 4f electrons held in the core, so their moment and levels are left out. Its PAW file is pslibrary's, regenerated with an added f projector that was set by agreement with VASP."], "caution": "The crystal's structure or ground state is in some doubt; see the notes after the results.", "values": {"log_moment_slope_with_log_volume": null, "hydrostatic_bulk_modulus_GPa": 105}, "structure": {"cell": {"a": 12.24}, "sites": [["Dy", "24e", 0.2838, 0, 0], ["Cu", "32f", 0.1225, 0.1225, 0.1225], ["Cu", "32f", 0.3262, 0.3262, 0.3262], ["Al", "4a", 0, 0, 0], ["Al", "24d", 0, 0.25, 0.25]], "relaxed_in": "r²SCAN", "starting_structure": "a calculated one from the Materials Project"}, "ground_state": {"method": "r²SCAN", "program": "our DFT code", "energy_above_hull_meV_per_atom": 0, "magnetic_order_without_4f_moments": "ferromagnetic", "kind_of_order_is_decided_in_this_method": false}, "notes_on_the_results": {"notes": ["With 2% less and more volume (steps of 0.02 in ln V), and the shape and atoms relaxed, in the same magnetic order, the pressure changes by +2.19 and −2.00 GPa, which is a bulk modulus of 105 GPa.", "The moments are too weak for a slope, at 0.029 μB per atom. From the squeezed cell to the stretched one, the integral of the spin density's size is 0.029, 0.029 and 0.030 μB per atom.", "The remaining notes are on the crystal's structure and ground state.", "DFT often gives a metal weak moments, outside its 4f shells, that the real one lacks, so this one's may not be real. In the real crystal, ordered 4f spins can induce such weak moments, and set their order."]}, "run_times": {"this_property": ["Our DFT code, r²SCAN relaxation in a fixed cell, 3 runs (29 atoms, 6×6×6 k-mesh, spin-polarised, 3 steps): 91 s to 1.9 min each on 16 vCPUs (AMD EPYC), summing to 5.1 min."]}}